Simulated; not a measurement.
{"formula": "AgTa2S4", "space_group": "P-3m1", "property": "plasma frequency and Fermi velocity", "method": {"name": "r²SCAN+rVV10", "program": "The DFT code and BoltzTraP2 26.3.1", "known_error": "In our tests on 28 metals, its plasma frequencies missed the measured ones by 13% in the median and were mostly too high, most of all in the magnets Fe and FeSn, at 1.7 and 2.6 times the measured."}, "notes": ["BoltzTraP2 interpolated the bands from 483 irreducible k-points. The sums over the Fermi surface are at 300 K, without spin–orbit coupling. The plasma frequency is Drude's, unscreened. All electrons are taken to have one mean free path λ, which isn't calculated. Correlations that make electrons heavier are left out."], "caution": "The crystal's structure or ground state is in some doubt; see the notes after the results.", "structure": {"cell": {"a": 3.358, "c": 13.026}, "sites": [["Ag", "1a", 0, 0, 0], ["Ta", "2c", 0, 0, 0.2721], ["S", "2d", "1/3", "2/3", 0.1515], ["S", "2d", "1/3", "2/3", 0.3875]], "relaxed_in": "r²SCAN+rVV10", "starting_structure": "a calculated one from the Materials Project"}, "values": {"plasma_frequency_eV": 2.71, "rms_fermi_velocity_1e5_m_per_s": 4.02, "resistivity_times_mean_free_path_1e-16_ohm_m2": 27.3, "lowest_plasma_frequency_eV": 0.49, "highest_plasma_frequency_eV": 3.3, "resistivity_times_mean_free_path_along_best_axis_1e-16_ohm_m2": 18.4, "resistivity_times_mean_free_path_along_worst_axis_1e-16_ohm_m2": 791}, "ground_state": {"method": "r²SCAN+rVV10", "program": "dft", "energy_above_hull_meV_per_atom": 48, "magnetic_order": "none"}, "notes_on_the_results": {"notes": ["The plasma frequency is 3.30 eV in the ab plane and 0.49 along c, with a root mean square of 2.71. On their own k-mesh, these sums have 0.31 states per eV and atom at the Fermi level.", "The resistivity times λ is 18.4 × 10⁻¹⁶ Ω m² in the ab plane and 791 along c, with a harmonic mean of 27.3.", "The remaining notes are on the crystal's structure and ground state.", "Another structure of this formula, one built by analogy with a form of AgNb₂S₄, in space group P3m1, lies 24 meV per atom below the crystal."]}, "run_times": {"this_property": ["r²SCAN+rVV10 single point with band energies (7 atoms, 432 k-points, bands at 88 k-points): 9 s on 4 vCPUs (Intel Xeon).", "r²SCAN+rVV10 single point with band energies, 4 runs (7 atoms, 432 k-points): from 5 s (bands at 320 k-points) to 10 s (bands at 483 k-points) on 16 vCPUs (Intel Xeon), summing to 28 s.", "BoltzTraP2, band interpolation and Boltzmann transport, 3 runs (7 atoms, 2 bands): from 2 s (483 irreducible k-points) to 3 s (181 irreducible k-points) on 4 vCPUs, summing to 8 s.", "Together these used 8.6 vCPU-minutes."]}}